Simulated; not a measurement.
{"formula": "LaRhAu2", "space_group": "P4/mmm", "property": "relaxed structure and formation energy", "method": {"name": "r²SCAN", "program": "dft", "known_error": "On alloys and other crystals with few anions or none in our tests, it missed measured formation enthalpies by 0.05 eV per atom and volumes by 1.5% on average. Its competing phases and elements may have used any of our builds. Put on one zero, their energies agreed within 0.13 meV per atom in nine of ten, but about one magnetic run in fifty ended in another state."}, "notes": ["A learned potential took the relaxation's first steps, and DFT finished it. No distortion of lower symmetry was looked for, except any that an order of spins or orbitals brings, so the crystal may be unstable against one.", "The values with spin–orbit coupling rest on a further run, with no atom moved. All the others leave it out.", "The hull is built from a list of measured and predicted phases of these elements, in the same method. Most of those were relaxed by a learned potential and then loosely by DFT, which in a few left the potential's cell as it was.", "In our tests the cohesive energies of 22 transition metals missed by 0.4 eV per atom on average, and a compound carries its elements' errors in proportion.", "The states at the Fermi level are averaged over about 0.1 eV.", "The formation energy is relative to double hcp La, fcc Rh and fcc Au.", "Our list of phases has no other structure of this formula, so none was compared."], "structure": {"cell": {"a": 4.163, "c": 4.578}, "sites": [["La", "1a", 0, 0, 0], ["Rh", "1c", 0.5, 0.5, 0], ["Au", "2e", 0, 0.5, 0.5]], "relaxed_in": "r²SCAN", "before_relaxation": {"source": "a calculated one from the Alexandria database", "space_group": "P4/mmm", "cell": {"a": 4.169, "c": 4.649}, "sites": [["La", "1a", 0, 0, 0], ["Rh", "1c", 0.5, 0.5, 0], ["Au", "2e", 0, 0.5, 0.5]]}}, "values": {"formation_energy_eV_per_atom": -0.586, "energy_above_hull_meV_per_atom": 119, "cohesive_energy_eV_per_atom": 4.64, "band_gap_eV": 0.0, "states_at_fermi_level_per_eV_per_atom": 0.24, "unenhanced_sommerfeld_coefficient_mJ_per_K2_per_mol_of_atoms": 0.56, "density_g_per_cm3": 13.31, "volume_Å3_per_atom": 19.83, "magnetic_order": "none", "formation_energy_with_spin_orbit_eV_per_atom": -0.593, "band_gap_with_spin_orbit_eV": 0.0, "states_at_fermi_level_with_spin_orbit_per_eV_per_atom": 0.23, "dimensions_of_bonding": 3, "is_polar": false, "nearest_neighbours_Å": {"Au–Au": 2.94, "La–Rh": 2.94}, "neighbours": {"La": "4 Rh at 2.94 Å and 8 Au at 3.09 Å [cuboctahedron]", "Rh": "4 La at 2.94 Å and 8 Au at 3.09 Å [cuboctahedron]", "Au": "4 Au at 2.94 Å, 4 La at 3.09 Å and 4 Rh at 3.09 Å [cuboctahedron]"}, "lowest_mixture_of_other_formulas": [{"formula": "La2Rh3Au4", "space_group": "Fmmm", "share_of_atoms": 0.45, "formation_energy_eV_per_atom": -0.635, "structure_is_by_analogy": true}, {"formula": "LaAu3", "space_group": "P2_1/m", "share_of_atoms": 0.4, "formation_energy_eV_per_atom": -0.774, "structure_is_from": "our own calculations"}, {"formula": "LaRh2", "space_group": "Fd-3m", "share_of_atoms": 0.15, "formation_energy_eV_per_atom": -0.731, "structure_is_from": "the Materials Project"}], "energy_above_that_mixture_meV_per_atom": 119}, "notes_on_the_results": {"notes": ["No lower state came from starting with parallel spins.", "Its electrons could fill whole bands, but these overlap the next by at least 1.68 eV."]}, "run_times": {"relaxation_and_ground_state": ["The learned potential PET-MAD, first guess at the structure, which DFT may not use (4 atoms): 12 s on 4 vCPUs (AMD EPYC).", "r²SCAN single point, 4 runs (4 atoms): from 7 s (108 k-points, spin-polarised) to 14 s (392 k-points, spin-polarised, light settings) on 4 vCPUs (Intel Xeon), summing to 38 s.", "r²SCAN relaxation (4 atoms, 490 k-points, 5 steps): 19 s on 4 vCPUs (Intel Xeon).", "r²SCAN relaxation (4 atoms, 2,560 k-points, 5 steps): 10 s on 16 vCPUs (Intel Xeon).", "r²SCAN single point with band energies (4 atoms, 588 k-points, bands at 249 k-points): 18 s on 4 vCPUs (Intel Xeon).", "r²SCAN single point with density of states (4 atoms, 2,000 k-points): 19 s on 4 vCPUs (Intel Xeon).", "r²SCAN+SOC single point with density of states (4 atoms, 2,000 k-points): 22 s on 16 vCPUs (Intel Xeon).", "Together these used 16 vCPU-minutes."]}}